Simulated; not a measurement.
{"formula": "GaAlAs2", "space_group": "P-4m2", "property": "band gap's change with temperature", "method": {"name": "the non-adiabatic theory of Allen, Heine and Cardona, with r²SCAN's electrons and harmonic phonons from displaced atoms in a supercell, and a learned potential's thermal expansion", "program": "VASP 6.6.1, with our DFT code for the Born charges, the electronic permittivity and the expansion's effect on the gap; UPET 0.3.1 for the learned potentials; phonopy 4.13.0 to test the phonons; and our own scripts for the force constants, the longest polar waves, Fröhlich's estimate and the expansion", "known_error": "In our tests on tetrahedral group IV, III–V and II–VI semiconductors, 12 slopes near 300 K were typically 12% off measurement, mostly too gentle, and 15 zero-point shifts 40% off (most against the values in Miglio et al., arXiv:2011.12765), mostly too large in size, but other crystals may err far more: in LiH the method missed nearly all of the gap's measured fall from 0 to 300 K."}, "notes": ["Each shift, and each change of the cell, is from the static crystal, whose atoms are at rest. A band edge's shift is positive upward in energy. The edges' wave vectors are the ground state's, and a real or warm crystal may order its valleys otherwise. Excitons, spin–orbit coupling and the phonons' anharmonicity are left out.", "The thermal expansion is by the quasi-harmonic approximation to first order, in the learned potential PET-OMAD, on a structure that the potential relaxed and DFT didn't. Its strains are put on the cell that is given, and DFT gives their effect on the gap.", "Such potentials' expansions are typically 10 to 20% off measurement, and sometimes far more, and they often err on which axis expands more.", "The phonons were calculated in one supercell, of 64 atoms and with one wave vector for its electrons, and interpolated to a mesh of 28×28×20, with a correction for longer polar waves.", "The interpolation has the atoms' dipoles but not their quadrupoles, which overstates the piezoelectric coupling to sound, and can steepen the gap's fall by a few hundredths of a meV/K.", "Fröhlich's binding, αħω, is what the field of the polar phonons alone would give a carrier at its band edge, and is only for comparison. Its mass is the square of the mean of √m over directions and over the edge's bands, a polar phonon's energy from the edge.", "The gap at 300 K is the ground state's gap plus the shift, so it has that gap's error.", "The remaining notes are on the crystal's structure and ground state.", "The gap in r²SCAN is typically 20 to 30% too narrow, by our tests."], "values": {"slope_at_300_K_meV_per_K": -0.36, "zero_point_shift_meV": -66, "shift_at_300_K_meV": -137, "change_from_0_to_300_K_meV": -71, "band_gap_at_300_K_in_r²SCAN_eV": 1.33, "by_vibrations_at_a_fixed_lattice": {"slope_at_300_K_meV_per_K": -0.31, "zero_point_shift_meV": -51, "shift_at_300_K_meV": -117}, "by_thermal_expansion": {"slope_at_300_K_meV_per_K": -0.05, "zero_point_shift_meV": -14, "shift_at_300_K_meV": -20}, "valence_edge_at_a_fixed_lattice": {"at": "Γ", "slope_at_300_K_meV_per_K": 0.17, "zero_point_shift_meV": 29, "shift_at_300_K_meV": 63}, "conduction_edge_at_a_fixed_lattice": {"at": "R", "slope_at_300_K_meV_per_K": -0.15, "zero_point_shift_meV": -22, "shift_at_300_K_meV": -54}, "frohlich_coupling": {"hole": 0.22, "electron": 0.13}, "frohlich_binding_meV": {"hole": 9, "electron": 5}, "frohlich_mass_m_e": {"hole": 0.46, "electron": 0.17}, "mean_electronic_permittivity": 9.7, "mean_static_permittivity": 11.7, "mean_polar_phonon_meV": 40, "mean_phonon_meV": 26, "rms_displacement_along_one_axis_pm": {"Al": {"0 K": 5.1, "300 K": 8.9}, "Ga": {"0 K": 4.3, "300 K": 9.0}, "As": {"0 K": 4.0, "300 K": 8.3}}, "volume_change_in_a_learned_potential_percent": {"0 K": 0.44, "300 K": 0.65}, "axes_change_at_300_K_in_a_learned_potential_percent": {"a": 0.23, "c": 0.18}}, "structure": {"cell": {"a": 4.013, "c": 5.668}, "sites": [["Ga", "1a", 0, 0, 0], ["Al", "1c", 0.5, 0.5, 0.5], ["As", "2g", 0, 0.5, 0.2507]], "relaxed_in": "r²SCAN", "starting_structure": "an ordered model of a disordered alloy, made by putting other elements into a structure from the Materials Project or the Crystallography Open Database and relaxing it with the learned potential PET-OMat"}, "ground_state": {"method": "r²SCAN", "program": "our DFT code", "energy_above_hull_meV_per_atom": 4, "band_gap_eV": 1.47, "magnetic_order": "none"}, "notes_on_the_results": {"notes": ["A second learned potential, PET-MAD, gives its own expansion, likewise of a structure that it relaxed, which moves the gap by −13 meV at 0 K and −20 meV at 300 K, with a slope of −0.049 meV/K.", "Halving that mesh moves the shifts at 0 and 300 K by 3 and 1 meV, and the slope by 0.01 meV/K.", "In VASP's runs for the vibrations, the gap between the wave vectors of the ground state's edges is 1.45 eV before any shift."]}, "run_times": {"this_property": ["Our DFT code, r²SCAN single point, 8 runs (4 atoms): from 6 s (150 k-points) to 8 s (392 k-points) on 4 vCPUs (AMD EPYC), summing to 59 s.", "Our DFT code, r²SCAN DFPT permittivity and Born charges with their ground state (4 atoms, 150 k-points, 968-point k-mesh for the density and further k-points of its own for the field's response): 30 s on 4 vCPUs (AMD EPYC).", "The learned potential PET-OMAD, relaxation, and quasi-harmonic phonons in supercells (4-atom unit cell): 30 s on 4 vCPUs (Intel Xeon).", "Our DFT code, r²SCAN single point with band energies, 10 runs (4 atoms, 96 k-points): from 5 s (bands at 4 k-points) to 9 s (bands at 64 k-points) on 4 vCPUs (AMD EPYC), summing to 69 s.", "The learned potential PET-MAD, relaxation, and quasi-harmonic phonons in supercells (4-atom unit cell): 42 s on 4 vCPUs (Intel Xeon)."]}}